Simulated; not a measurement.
{"material": "amorphous Mg₀.₆La₀.₄O₁.₂ on GaN", "family": "amorphous insulators on GaN and silicon carbide", "design": {"channel": "GaN", "host": "Mg", "guest": "La", "share": 0.4, "nitrogen": 0}, "what": "one periodic stack of amorphous Mg₀.₆La₀.₄O₁.₂ and GaN(0001), with two interfaces", "formula": "Ga120La20Mg30H18N120O69", "method": "Quenched from the melt with the learned potential PET-MAD, and partly relaxed in r²SCAN with the channel's inner planes held. The barriers use this stack's line-up, HSE06 edges for the channel, and dielectric-dependent PBE0 edges for the vibrating glass. The channel is two mirrored halves, whose backs are capped with hydrogen and face each other across a gap.", "check_against_measurements": {"summary": "Barriers for holes were compared with 18 photoemission values from three groups, mostly of simple oxides on GaN. A change of insulator within one group's values was 0.63 eV off, against 1.03 eV for predicting no change, but among the metal oxides alone it was hardly better than predicting no change. Barriers for electrons failed the same check (1.6 eV off, no better than no change), and oxynitrides, the interface's own dipole and the other properties are unchecked.", "properties": {"barrier for holes": {"bar": "missed, with an error in a change of 0.63 eV, where 0.5 was allowed and predicting no change gives 1.03", "least_change_taken_as_resolved": "0.65 eV"}}, "failed": {"barrier for electrons": "an error in a change of 1.63 eV, against a bar of 0.50 and 1.60 for predicting no change"}}, "known_limit": "Against 12 measured cases on GaN and SiC, ten of this method's conduction edges were within about 0.8 eV, as often high as low. MgO's was about 3 eV too low, and that of an oxide of Al and Ti 1.5 eV too high. So a change in the barrier for electrons between insulators was no better than predicting none.", "caveats": ["By our own rule, a cell is partly crystallised if its cations' strongest Bragg peak is over half a perfect crystal's. Glassy ones have 0.15 to 0.4 of it, and some lie between.", "The hybrid's gaps of these glasses can miss those of real films by about 2 eV either way. Silica's is 9.9 eV against a measured 8.9 (Afanas'ev and Stesmans, 2000), and MgO's barriers on GaN are 2.3 eV for holes and 0.1 for electrons, against a measured 1.2 and 2.8 (Supardan and colleagues, 2019)."], "why_null": "On GaN, this method put the conduction edge about 3 eV too low for MgO, and 1.5 eV too high for an oxide of Al and Ti, so it gives no barrier for electrons for insulators like those.", "against_photoemission": "This very pair wasn't compared. In the check's MgO on GaN, the insulator's conduction edge over the channel's valence edge is 2.91 eV below one group's measured value, and the barrier for holes is 1.12 eV above one group's measured value. This design may miss by another amount.", "quench_ps": 13.8, "partly_crystallised": false, "strongest_bragg_peak_of_the_cations": 0.157, "barriers_ev": {"electrons": null, "holes": 0.535}, "r2scan_gap_at_one_k_point_ev": 2.172, "largest_force_left_ev_angstrom": 0.091, "structure_from_learned_potential": {"lattice_angstrom": [[9.567, 5.524, 0.0], [-9.567, 5.524, 0.0], [0.0, 0.0, 46.707]], "sites_fractional": [["Ga", 0.9997, 0.4999, 0.6013], ["Ga", 0.1681, 0.8314, 0.5905], ["Ga", 0.0054, 0.9997, 0.6], ["Ga", 0.1648, 0.3309, 0.6009], ["Ga", 0.3394, 0.67, 0.6012], ["Ga", 0.3322, 0.1645, 0.6039], ["Ga", 0.4994, 0.4965, 0.6013], ["Ga", 0.6724, 0.8338, 0.6018], ["Ga", 0.5001, 0.9974, 0.6018], ["Ga", 0.6643, 0.3303, 0.6016], ["Ga", 0.8292, 0.661, 0.6001], ["Ga", 0.8326, 0.1673, 0.5993], ["N", 0.1684, 0.6637, 0.5868], ["N", 0.3348, 0.0002, 0.587], ["N", 0.1706, 0.1669, 0.5872], ["N", 0.3332, 0.4996, 0.5876], ["N", 0.5056, 0.8354, 0.5871], ["N", 0.4978, 0.3288, 0.5876], ["N", 0.6658, 0.6649, 0.5871], ["N", 0.8379, 0.0007, 0.5872], ["N", 0.6633, 0.1644, 0.587], ["N", 0.832, 0.4961, 0.587], ["N", 0.998, 0.8282, 0.586], ["N", 0.0002, 0.3351, 0.5865], ["Ga", 0.1669, 0.6631, 0.544], ["Ga", 0.3369, 0.0037, 0.5443], ["Ga", 0.168, 0.1674, 0.5455], ["Ga", 0.3336, 0.4996, 0.5456], ["Ga", 0.5012, 0.8339, 0.5454], ["Ga", 0.4999, 0.3329, 0.5458], ["Ga", 0.6657, 0.6664, 0.5453], ["Ga", 0.8333, 0.9999, 0.5452], ["Ga", 0.6663, 0.1668, 0.5452], ["Ga", 0.8328, 0.4988, 0.5453], ["Ga", 0.9972, 0.8327, 0.5436], ["Ga", 0.0003, 0.3334, 0.545], ["N", 0.0, 0.5, 0.5314], ["N", 0.1667, 0.8333, 0.5314], ["N", 0.0, 0.0, 0.5314], ["N", 0.1667, 0.3333, 0.5314], ["N", 0.3333, 0.6667, 0.5314], ["N", 0.3333, 0.1667, 0.5314], ["N", 0.5, 0.5, 0.5314], ["N", 0.6667, 0.8333, 0.5314], ["N", 0.5, 0.0, 0.5314], ["N", 0.6667, 0.3333, 0.5314], ["N", 0.8333, 0.6667, 0.5314], ["N", 0.8333, 0.1667, 0.5314], ["Ga", 0.0, 0.5, 0.4895], ["Ga", 0.1667, 0.8333, 0.4895], ["Ga", 0.0, 0.0, 0.4895], ["Ga", 0.1667, 0.3333, 0.4895], ["Ga", 0.3333, 0.6667, 0.4895], ["Ga", 0.3333, 0.1667, 0.4895], ["Ga", 0.5, 0.5, 0.4895], ["Ga", 0.6667, 0.8333, 0.4895], ["Ga", 0.5, 0.0, 0.4895], ["Ga", 0.6667, 0.3333, 0.4895], ["Ga", 0.8333, 0.6667, 0.4895], ["Ga", 0.8333, 0.1667, 0.4895], ["N", 0.1667, 0.6667, 0.4758], ["N", 0.3333, 1.0, 0.4758], ["N", 0.1667, 0.1667, 0.4758], ["N", 0.3333, 0.5, 0.4758], ["N", 0.5, 0.8333, 0.4758], ["N", 0.5, 0.3333, 0.4758], ["N", 0.6667, 0.6667, 0.4758], ["N", 0.8333, 1.0, 0.4758], ["N", 0.6667, 0.1667, 0.4758], ["N", 0.8333, 0.5, 0.4758], ["N", 0.0, 0.8333, 0.4758], ["N", 1.0, 0.3333, 0.4758], ["Ga", 0.1667, 0.6667, 0.4339], ["Ga", 0.3333, 1.0, 0.4339], ["Ga", 0.1667, 0.1667, 0.4339], ["Ga", 0.3333, 0.5, 0.4339], ["Ga", 0.5, 0.8333, 0.4339], ["Ga", 0.5, 0.3333, 0.4339], ["Ga", 0.6667, 0.6667, 0.4339], ["Ga", 0.8333, 1.0, 0.4339], ["Ga", 0.6667, 0.1667, 0.4339], ["Ga", 0.8333, 0.5, 0.4339], ["Ga", 0.0, 0.8333, 0.4339], ["Ga", 1.0, 0.3333, 0.4339], ["N", 0.0, 0.5, 0.4202], ["N", 0.1667, 0.8333, 0.4202], ["N", 0.0, 0.0, 0.4202], ["N", 0.1667, 0.3333, 0.4202], ["N", 0.3333, 0.6667, 0.4202], ["N", 0.3333, 0.1667, 0.4202], ["N", 0.5, 0.5, 0.4202], ["N", 0.6667, 0.8333, 0.4202], ["N", 0.5, 0.0, 0.4202], ["N", 0.6667, 0.3333, 0.4202], ["N", 0.8333, 0.6667, 0.4202], ["N", 0.8333, 0.1667, 0.4202], ["Ga", 0.0, 0.5, 0.3783], ["Ga", 0.1667, 0.8333, 0.3783], ["Ga", 0.0, 0.0, 0.3783], ["Ga", 0.1667, 0.3333, 0.3783], ["Ga", 0.3333, 0.6667, 0.3783], ["Ga", 0.3333, 0.1667, 0.3783], ["Ga", 0.5, 0.5, 0.3783], ["Ga", 0.6667, 0.8333, 0.3783], ["Ga", 0.5, 0.0, 0.3783], ["Ga", 0.6667, 0.3333, 0.3783], ["Ga", 0.8333, 0.6667, 0.3783], ["Ga", 0.8333, 0.1667, 0.3783], ["N", 0.1667, 0.6667, 0.3646], ["N", 0.3333, 1.0, 0.3646], ["N", 0.1667, 0.1667, 0.3646], ["N", 0.3333, 0.5, 0.3646], ["N", 0.5, 0.8333, 0.3646], ["N", 0.5, 0.3333, 0.3646], ["N", 0.6667, 0.6667, 0.3646], ["N", 0.8333, 1.0, 0.3646], ["N", 0.6667, 0.1667, 0.3646], ["N", 0.8333, 0.5, 0.3646], ["N", 0.0, 0.8333, 0.3646], ["N", 1.0, 0.3333, 0.3646], ["H", 0.3333, 1.0, 0.3428], ["H", 0.1667, 0.1667, 0.3428], ["H", 0.3333, 0.5, 0.3428], ["H", 0.5, 0.8333, 0.3428], ["H", 0.6667, 0.6667, 0.3428], ["H", 0.6667, 0.1667, 0.3428], ["H", 0.8333, 0.5, 0.3428], ["H", 0.0, 0.8333, 0.3428], ["H", 1.0, 0.3333, 0.3428], ["Ga", 0.0004, 0.5061, 0.9958], ["Ga", 0.1792, 0.8383, 0.9978], ["Ga", 0.0134, 0.9965, 0.0001], ["Ga", 0.1604, 0.3333, 0.997], ["Ga", 0.3297, 0.662, 0.0009], ["Ga", 0.3369, 0.1752, 0.0108], ["Ga", 0.497, 0.4968, 0.0001], ["Ga", 0.6706, 0.8376, 0.9957], ["Ga", 0.5035, 0.0036, 0.0102], ["Ga", 0.6632, 0.3324, 0.9992], ["Ga", 0.8289, 0.6617, 0.9979], ["Ga", 0.8349, 0.1749, 0.9987], ["N", 0.1672, 0.6692, 0.0133], ["N", 0.3359, 0.0054, 0.0155], ["N", 0.1673, 0.1712, 0.0144], ["N", 0.3291, 0.495, 0.0136], ["N", 0.5025, 0.8346, 0.0134], ["N", 0.5047, 0.3376, 0.0167], ["N", 0.6648, 0.67, 0.0121], ["N", 0.8414, 0.004, 0.0109], ["N", 0.6695, 0.1699, 0.015], ["N", 0.8313, 0.4974, 0.0127], ["N", 0.0039, 0.8264, 0.0127], ["N", 0.9999, 0.3395, 0.0129], ["Ga", 0.1654, 0.6659, 0.0549], ["Ga", 0.3309, 0.9978, 0.0581], ["Ga", 0.1632, 0.1678, 0.0567], ["Ga", 0.3322, 0.4981, 0.0552], ["Ga", 0.5007, 0.83, 0.0563], ["Ga", 0.5039, 0.337, 0.0577], ["Ga", 0.6672, 0.6677, 0.0545], ["Ga", 0.8339, 0.0004, 0.0541], ["Ga", 0.6705, 0.1705, 0.0569], ["Ga", 0.8346, 0.5005, 0.0545], ["Ga", 0.9999, 0.8312, 0.0548], ["Ga", 0.0007, 0.3356, 0.0545], ["N", 0.0, 0.5, 0.0693], ["N", 0.1667, 0.8333, 0.0693], ["N", 0.0, 0.0, 0.0693], ["N", 0.1667, 0.3333, 0.0693], ["N", 0.3333, 0.6667, 0.0693], ["N", 0.3333, 0.1667, 0.0693], ["N", 0.5, 0.5, 0.0693], ["N", 0.6667, 0.8333, 0.0693], ["N", 0.5, 0.0, 0.0693], ["N", 0.6667, 0.3333, 0.0693], ["N", 0.8333, 0.6667, 0.0693], ["N", 0.8333, 0.1667, 0.0693], ["Ga", 0.0, 0.5, 0.1112], ["Ga", 0.1667, 0.8333, 0.1112], ["Ga", 0.0, 0.0, 0.1112], ["Ga", 0.1667, 0.3333, 0.1112], ["Ga", 0.3333, 0.6667, 0.1112], ["Ga", 0.3333, 0.1667, 0.1112], ["Ga", 0.5, 0.5, 0.1112], ["Ga", 0.6667, 0.8333, 0.1112], ["Ga", 0.5, 0.0, 0.1112], ["Ga", 0.6667, 0.3333, 0.1112], ["Ga", 0.8333, 0.6667, 0.1112], ["Ga", 0.8333, 0.1667, 0.1112], ["N", 0.1667, 0.6667, 0.1249], ["N", 0.3333, 1.0, 0.1249], ["N", 0.1667, 0.1667, 0.1249], ["N", 0.3333, 0.5, 0.1249], ["N", 0.5, 0.8333, 0.1249], ["N", 0.5, 0.3333, 0.1249], ["N", 0.6667, 0.6667, 0.1249], ["N", 0.8333, 1.0, 0.1249], ["N", 0.6667, 0.1667, 0.1249], ["N", 0.8333, 0.5, 0.1249], ["N", 0.0, 0.8333, 0.1249], ["N", 1.0, 0.3333, 0.1249], ["Ga", 0.1667, 0.6667, 0.1668], ["Ga", 0.3333, 1.0, 0.1668], ["Ga", 0.1667, 0.1667, 0.1668], ["Ga", 0.3333, 0.5, 0.1668], ["Ga", 0.5, 0.8333, 0.1668], ["Ga", 0.5, 0.3333, 0.1668], ["Ga", 0.6667, 0.6667, 0.1668], ["Ga", 0.8333, 1.0, 0.1668], ["Ga", 0.6667, 0.1667, 0.1668], ["Ga", 0.8333, 0.5, 0.1668], ["Ga", 0.0, 0.8333, 0.1668], ["Ga", 1.0, 0.3333, 0.1668], ["N", 0.0, 0.5, 0.1805], ["N", 0.1667, 0.8333, 0.1805], ["N", 0.0, 0.0, 0.1805], ["N", 0.1667, 0.3333, 0.1805], ["N", 0.3333, 0.6667, 0.1805], ["N", 0.3333, 0.1667, 0.1805], ["N", 0.5, 0.5, 0.1805], ["N", 0.6667, 0.8333, 0.1805], ["N", 0.5, 0.0, 0.1805], ["N", 0.6667, 0.3333, 0.1805], ["N", 0.8333, 0.6667, 0.1805], ["N", 0.8333, 0.1667, 0.1805], ["Ga", 0.0, 0.5, 0.2224], ["Ga", 0.1667, 0.8333, 0.2224], ["Ga", 0.0, 0.0, 0.2224], ["Ga", 0.1667, 0.3333, 0.2224], ["Ga", 0.3333, 0.6667, 0.2224], ["Ga", 0.3333, 0.1667, 0.2224], ["Ga", 0.5, 0.5, 0.2224], ["Ga", 0.6667, 0.8333, 0.2224], ["Ga", 0.5, 0.0, 0.2224], ["Ga", 0.6667, 0.3333, 0.2224], ["Ga", 0.8333, 0.6667, 0.2224], ["Ga", 0.8333, 0.1667, 0.2224], ["N", 0.1667, 0.6667, 0.2361], ["N", 0.3333, 1.0, 0.2361], ["N", 0.1667, 0.1667, 0.2361], ["N", 0.3333, 0.5, 0.2361], ["N", 0.5, 0.8333, 0.2361], ["N", 0.5, 0.3333, 0.2361], ["N", 0.6667, 0.6667, 0.2361], ["N", 0.8333, 1.0, 0.2361], ["N", 0.6667, 0.1667, 0.2361], ["N", 0.8333, 0.5, 0.2361], ["N", 0.0, 0.8333, 0.2361], ["N", 1.0, 0.3333, 0.2361], ["H", 0.3333, 1.0, 0.258], ["H", 0.1667, 0.1667, 0.258], ["H", 0.3333, 0.5, 0.258], ["H", 0.5, 0.8333, 0.258], ["H", 0.6667, 0.6667, 0.258], ["H", 0.6667, 0.1667, 0.258], ["H", 0.8333, 0.5, 0.258], ["H", 0.0, 0.8333, 0.258], ["H", 1.0, 0.3333, 0.258], ["O", 0.6881, 0.8401, 0.6411], ["Mg", 0.3813, 0.0346, 0.6686], ["O", 0.6795, 0.6719, 0.7248], ["La", 0.8987, 0.0423, 0.6686], ["O", 0.0099, 0.5305, 0.9567], ["O", 0.0071, 0.636, 0.8827], ["Mg", 0.8303, 0.4908, 0.6571], ["La", 0.0207, 0.7515, 0.9331], ["O", 0.8302, 0.1801, 0.6385], ["Mg", 0.532, 0.8509, 0.6592], ["Mg", 0.4884, 0.3143, 0.6622], ["O", 0.8133, 0.6439, 0.959], ["La", 0.3467, 0.1408, 0.9342], ["La", 0.9867, 0.4733, 0.7323], ["O", 0.8209, 0.1917, 0.96], ["O", 0.0757, 0.9466, 0.8491], ["O", 0.8403, 0.995, 0.743], ["La", 0.4647, 0.8795, 0.9404], ["Mg", 0.9006, 0.7546, 0.7815], ["Mg", 0.6582, 0.1727, 0.7755], ["O", 0.5388, 0.1777, 0.6907], ["O", 0.6711, 0.3837, 0.9055], ["Mg", 0.7659, 0.1745, 0.8288], ["La", 0.2025, 0.7683, 0.798], ["O", 0.8638, 0.2924, 0.906], ["La", 0.3355, 0.7657, 0.7274], ["O", 0.2071, 0.967, 0.9024], ["O", 0.2137, 0.5709, 0.8237], ["O", 0.499, 0.9962, 0.6415], ["Mg", 0.5955, 0.1703, 0.877], ["O", 0.4971, 0.4823, 0.6404], ["Mg", 0.874, 0.1698, 0.8774], ["O", 0.7482, 0.3287, 0.8508], ["La", 0.2348, 0.6486, 0.8708], ["O", 0.8939, 0.857, 0.9102], ["O", 0.2943, 0.3627, 0.8443], ["O", 0.9058, 0.8438, 0.6894], ["O", 0.2065, 0.1484, 0.734], ["O", 0.3414, 0.1476, 0.6427], ["O", 0.0005, 0.5104, 0.6412], ["O", 0.9403, 0.172, 0.8376], ["O", 0.4683, 0.4156, 0.6966], ["O", 0.0645, 0.999, 0.9622], ["O", 0.6136, 0.3006, 0.962], ["Mg", 0.277, 0.9942, 0.8618], ["Mg", 0.6008, 0.0778, 0.7171], ["La", 0.5287, 0.4152, 0.8712], ["O", 0.808, 0.8512, 0.8003], ["Mg", 0.9535, 0.7369, 0.8539], ["O", 0.1643, 0.4503, 0.8994], ["Mg", 0.8798, 0.1738, 0.7292], ["O", 0.3307, 0.2934, 0.9046], ["La", 0.0495, 0.8122, 0.6623], ["O", 0.8489, 0.5541, 0.6973], ["O", 0.1645, 0.6159, 0.7614], ["O", 0.6713, 0.8734, 0.9567], ["O", 0.1295, 0.3139, 0.958], ["O", 0.4984, 0.7245, 0.692], ["O", 0.678, 0.0079, 0.6879], ["O", 0.1075, 0.1311, 0.7946], ["La", 0.0767, 0.3419, 0.8019], ["Mg", 0.9751, 0.0167, 0.8238], ["O", 0.3107, 0.916, 0.7593], ["O", 0.7544, 0.6723, 0.8586], ["Mg", 0.5308, 0.9085, 0.8372], ["O", 0.2005, 0.5323, 0.7075], ["O", 0.5725, 0.573, 0.91], ["O", 0.6658, 0.3297, 0.6419], ["O", 0.8255, 0.5692, 0.759], ["La", 0.9155, 0.0542, 0.941], ["Mg", 0.0525, 0.9891, 0.8882], ["Mg", 0.6455, 0.4836, 0.9403], ["O", 0.3463, 0.6666, 0.9625], ["Mg", 0.3835, 0.5382, 0.8205], ["O", 0.6729, 0.0455, 0.8649], ["O", 0.4396, 0.1789, 0.8538], ["O", 0.8367, 0.6538, 0.6394], ["Mg", 0.6707, 0.6969, 0.8245], ["O", 0.56, 0.4908, 0.8181], ["O", 0.2444, 0.8948, 0.6953], ["La", 0.6645, 0.6507, 0.6748], ["O", 0.5645, 0.914, 0.7444], ["O", 0.5205, 0.7235, 0.839], ["Mg", 0.1856, 0.3008, 0.8802], ["O", 0.3209, 0.4221, 0.7826], ["O", 0.4734, 0.4414, 0.9631], ["Mg", 0.9924, 0.3429, 0.6554], ["O", 0.3556, 0.6926, 0.6398], ["La", 0.352, 0.5045, 0.9322], ["Mg", 0.2111, 0.9734, 0.7333], ["Mg", 0.7082, 0.9346, 0.7768], ["O", 0.1453, 0.3269, 0.6399], ["O", 0.2464, 0.8797, 0.9604], ["Mg", 0.6648, 0.848, 0.7203], ["O", 0.5636, 0.2864, 0.7767], ["La", 0.6709, 0.7788, 0.8902], ["O", 0.7441, 0.2401, 0.7369], ["O", 0.9675, 0.6872, 0.8135], ["Mg", 0.6645, 0.1577, 0.6598], ["O", 0.9608, 0.2586, 0.6926], ["O", 0.0144, 0.137, 0.8949], ["Mg", 0.7074, 0.249, 0.9336], ["O", 0.8416, 0.3081, 0.7953], ["O", 0.0439, 0.3051, 0.7513], ["O", 0.432, 0.7388, 0.9032], ["O", 0.0249, 0.9775, 0.6381], ["O", 0.0215, 0.8613, 0.7506], ["O", 0.3309, 0.8673, 0.8431], ["La", 0.7616, 0.4564, 0.8084], ["Mg", 0.0303, 0.046, 0.7567], ["La", 0.3166, 0.5091, 0.6677], ["O", 0.6354, 0.0241, 0.8028], ["La", 0.6294, 0.4059, 0.7315], ["O", 0.521, 0.093, 0.9171], ["Mg", 0.8749, 0.7219, 0.7251], ["La", 0.3562, 0.2477, 0.8062], ["Mg", 0.8486, 0.4393, 0.8852], ["Mg", 0.0195, 0.3843, 0.9343], ["La", 0.2666, 0.3714, 0.7352]]}, "structure_after_r2scan": {"lattice_angstrom": [[9.567, 5.524, 0.0], [-9.567, 5.524, 0.0], [0.0, 0.0, 46.707]], "sites_fractional": [["Ga", 0.9993, 0.4992, 0.6013], ["Ga", 0.1679, 0.8313, 0.5909], ["Ga", 0.0045, 0.0004, 0.6003], ["Ga", 0.1641, 0.3304, 0.6013], ["Ga", 0.3393, 0.6691, 0.6012], ["Ga", 0.3316, 0.1639, 0.6037], ["Ga", 0.4991, 0.496, 0.6012], ["Ga", 0.6716, 0.8333, 0.6021], ["Ga", 0.4996, 0.9967, 0.6018], ["Ga", 0.6639, 0.3296, 0.6018], ["Ga", 0.8288, 0.6609, 0.6002], ["Ga", 0.832, 0.1668, 0.5996], ["N", 0.1683, 0.6636, 0.5867], ["N", 0.3348, 0.9998, 0.5869], ["N", 0.1701, 0.167, 0.5872], ["N", 0.3327, 0.4986, 0.5875], ["N", 0.5054, 0.8351, 0.587], ["N", 0.498, 0.3284, 0.5875], ["N", 0.6655, 0.6649, 0.5871], ["N", 0.837, 0.0005, 0.5872], ["N", 0.663, 0.164, 0.587], ["N", 0.8316, 0.4959, 0.587], ["N", 0.998, 0.8287, 0.5862], ["N", 0.9998, 0.3343, 0.5866], ["Ga", 0.1668, 0.6631, 0.5443], ["Ga", 0.3369, 0.0036, 0.5446], ["Ga", 0.168, 0.1676, 0.5457], ["Ga", 0.3334, 0.4993, 0.5458], ["Ga", 0.5015, 0.8341, 0.5456], ["Ga", 0.4999, 0.3328, 0.5459], ["Ga", 0.6656, 0.6664, 0.5455], ["Ga", 0.8332, 0.9999, 0.5455], ["Ga", 0.6662, 0.1669, 0.5455], ["Ga", 0.8326, 0.4987, 0.5455], ["Ga", 0.9971, 0.8327, 0.544], ["Ga", 0.0003, 0.3333, 0.5453], ["N", 0.0, 0.5, 0.5314], ["N", 0.1667, 0.8333, 0.5314], ["N", 0.0, 0.0, 0.5314], ["N", 0.1667, 0.3333, 0.5314], ["N", 0.3333, 0.6667, 0.5314], ["N", 0.3333, 0.1667, 0.5314], ["N", 0.5, 0.5, 0.5314], ["N", 0.6667, 0.8333, 0.5314], ["N", 0.5, 0.0, 0.5314], ["N", 0.6667, 0.3333, 0.5314], ["N", 0.8333, 0.6667, 0.5314], ["N", 0.8333, 0.1667, 0.5314], ["Ga", 0.0, 0.5, 0.4895], ["Ga", 0.1667, 0.8333, 0.4895], ["Ga", 0.0, 0.0, 0.4895], ["Ga", 0.1667, 0.3333, 0.4895], ["Ga", 0.3333, 0.6667, 0.4895], ["Ga", 0.3333, 0.1667, 0.4895], ["Ga", 0.5, 0.5, 0.4895], ["Ga", 0.6667, 0.8333, 0.4895], ["Ga", 0.5, 0.0, 0.4895], ["Ga", 0.6667, 0.3333, 0.4895], ["Ga", 0.8333, 0.6667, 0.4895], ["Ga", 0.8333, 0.1667, 0.4895], ["N", 0.1667, 0.6667, 0.4758], ["N", 0.3333, 1.0, 0.4758], ["N", 0.1667, 0.1667, 0.4758], ["N", 0.3333, 0.5, 0.4758], ["N", 0.5, 0.8333, 0.4758], ["N", 0.5, 0.3333, 0.4758], ["N", 0.6667, 0.6667, 0.4758], ["N", 0.8333, 1.0, 0.4758], ["N", 0.6667, 0.1667, 0.4758], ["N", 0.8333, 0.5, 0.4758], ["N", 0.0, 0.8333, 0.4758], ["N", 1.0, 0.3333, 0.4758], ["Ga", 0.1667, 0.6667, 0.4339], ["Ga", 0.3333, 1.0, 0.4339], ["Ga", 0.1667, 0.1667, 0.4339], ["Ga", 0.3333, 0.5, 0.4339], ["Ga", 0.5, 0.8333, 0.4339], ["Ga", 0.5, 0.3333, 0.4339], ["Ga", 0.6667, 0.6667, 0.4339], ["Ga", 0.8333, 1.0, 0.4339], ["Ga", 0.6667, 0.1667, 0.4339], ["Ga", 0.8333, 0.5, 0.4339], ["Ga", 0.0, 0.8333, 0.4339], ["Ga", 1.0, 0.3333, 0.4339], ["N", 0.0, 0.5, 0.4202], ["N", 0.1667, 0.8333, 0.4202], ["N", 0.0, 0.0, 0.4202], ["N", 0.1667, 0.3333, 0.4202], ["N", 0.3333, 0.6667, 0.4202], ["N", 0.3333, 0.1667, 0.4202], ["N", 0.5, 0.5, 0.4202], ["N", 0.6667, 0.8333, 0.4202], ["N", 0.5, 0.0, 0.4202], ["N", 0.6667, 0.3333, 0.4202], ["N", 0.8333, 0.6667, 0.4202], ["N", 0.8333, 0.1667, 0.4202], ["Ga", 0.0, 0.5, 0.3783], ["Ga", 0.1667, 0.8333, 0.3783], ["Ga", 0.0, 0.0, 0.3783], ["Ga", 0.1667, 0.3333, 0.3783], ["Ga", 0.3333, 0.6667, 0.3783], ["Ga", 0.3333, 0.1667, 0.3783], ["Ga", 0.5, 0.5, 0.3783], ["Ga", 0.6667, 0.8333, 0.3783], ["Ga", 0.5, 0.0, 0.3783], ["Ga", 0.6667, 0.3333, 0.3783], ["Ga", 0.8333, 0.6667, 0.3783], ["Ga", 0.8333, 0.1667, 0.3783], ["N", 0.1667, 0.6667, 0.3646], ["N", 0.3333, 1.0, 0.3646], ["N", 0.1667, 0.1667, 0.3646], ["N", 0.3333, 0.5, 0.3646], ["N", 0.5, 0.8333, 0.3646], ["N", 0.5, 0.3333, 0.3646], ["N", 0.6667, 0.6667, 0.3646], ["N", 0.8333, 1.0, 0.3646], ["N", 0.6667, 0.1667, 0.3646], ["N", 0.8333, 0.5, 0.3646], ["N", 0.0, 0.8333, 0.3646], ["N", 1.0, 0.3333, 0.3646], ["H", 0.3333, 1.0, 0.3428], ["H", 0.1667, 0.1667, 0.3428], ["H", 0.3333, 0.5, 0.3428], ["H", 0.5, 0.8333, 0.3428], ["H", 0.6667, 0.6667, 0.3428], ["H", 0.6667, 0.1667, 0.3428], ["H", 0.8333, 0.5, 0.3428], ["H", 0.0, 0.8333, 0.3428], ["H", 1.0, 0.3333, 0.3428], ["Ga", 0.9993, 0.5062, 0.9958], ["Ga", 0.176, 0.837, 0.9977], ["Ga", 0.0124, 0.9976, 0.9998], ["Ga", 0.1597, 0.3341, 0.9971], ["Ga", 0.3288, 0.6625, 0.0011], ["Ga", 0.3379, 0.177, 0.0093], ["Ga", 0.4949, 0.4971, 0.9999], ["Ga", 0.6683, 0.8387, 0.9958], ["Ga", 0.5026, 0.0043, 0.0094], ["Ga", 0.6629, 0.3333, 0.9994], ["Ga", 0.8264, 0.6615, 0.9978], ["Ga", 0.8345, 0.1761, 0.9986], ["N", 0.1661, 0.6694, 0.0135], ["N", 0.3345, 0.0056, 0.0151], ["N", 0.1677, 0.1716, 0.0143], ["N", 0.3279, 0.4954, 0.0139], ["N", 0.5012, 0.8352, 0.0137], ["N", 0.5046, 0.339, 0.0166], ["N", 0.663, 0.6706, 0.0121], ["N", 0.8408, 0.0048, 0.0109], ["N", 0.6688, 0.1702, 0.015], ["N", 0.8309, 0.4984, 0.0129], ["N", 0.0022, 0.8268, 0.0126], ["N", 0.9994, 0.3403, 0.0131], ["Ga", 0.165, 0.6658, 0.0547], ["Ga", 0.3309, 0.9984, 0.0575], ["Ga", 0.1638, 0.168, 0.0562], ["Ga", 0.3319, 0.4981, 0.0551], ["Ga", 0.5006, 0.8305, 0.056], ["Ga", 0.5034, 0.3367, 0.0573], ["Ga", 0.6668, 0.6677, 0.0542], ["Ga", 0.8339, 0.0006, 0.0537], ["Ga", 0.6702, 0.1702, 0.0566], ["Ga", 0.8345, 0.5006, 0.0543], ["Ga", 0.9995, 0.831, 0.0545], ["Ga", 0.0005, 0.3358, 0.0544], ["N", 0.0, 0.5, 0.0693], ["N", 0.1667, 0.8333, 0.0693], ["N", 0.0, 0.0, 0.0693], ["N", 0.1667, 0.3333, 0.0693], ["N", 0.3333, 0.6667, 0.0693], ["N", 0.3333, 0.1667, 0.0693], ["N", 0.5, 0.5, 0.0693], ["N", 0.6667, 0.8333, 0.0693], ["N", 0.5, 0.0, 0.0693], ["N", 0.6667, 0.3333, 0.0693], ["N", 0.8333, 0.6667, 0.0693], ["N", 0.8333, 0.1667, 0.0693], ["Ga", 0.0, 0.5, 0.1112], ["Ga", 0.1667, 0.8333, 0.1112], ["Ga", 0.0, 0.0, 0.1112], ["Ga", 0.1667, 0.3333, 0.1112], ["Ga", 0.3333, 0.6667, 0.1112], ["Ga", 0.3333, 0.1667, 0.1112], ["Ga", 0.5, 0.5, 0.1112], ["Ga", 0.6667, 0.8333, 0.1112], ["Ga", 0.5, 0.0, 0.1112], ["Ga", 0.6667, 0.3333, 0.1112], ["Ga", 0.8333, 0.6667, 0.1112], ["Ga", 0.8333, 0.1667, 0.1112], ["N", 0.1667, 0.6667, 0.1249], ["N", 0.3333, 1.0, 0.1249], ["N", 0.1667, 0.1667, 0.1249], ["N", 0.3333, 0.5, 0.1249], ["N", 0.5, 0.8333, 0.1249], ["N", 0.5, 0.3333, 0.1249], ["N", 0.6667, 0.6667, 0.1249], ["N", 0.8333, 1.0, 0.1249], ["N", 0.6667, 0.1667, 0.1249], ["N", 0.8333, 0.5, 0.1249], ["N", 0.0, 0.8333, 0.1249], ["N", 1.0, 0.3333, 0.1249], ["Ga", 0.1667, 0.6667, 0.1668], ["Ga", 0.3333, 1.0, 0.1668], ["Ga", 0.1667, 0.1667, 0.1668], ["Ga", 0.3333, 0.5, 0.1668], ["Ga", 0.5, 0.8333, 0.1668], ["Ga", 0.5, 0.3333, 0.1668], ["Ga", 0.6667, 0.6667, 0.1668], ["Ga", 0.8333, 1.0, 0.1668], ["Ga", 0.6667, 0.1667, 0.1668], ["Ga", 0.8333, 0.5, 0.1668], ["Ga", 0.0, 0.8333, 0.1668], ["Ga", 1.0, 0.3333, 0.1668], ["N", 0.0, 0.5, 0.1805], ["N", 0.1667, 0.8333, 0.1805], ["N", 0.0, 0.0, 0.1805], ["N", 0.1667, 0.3333, 0.1805], ["N", 0.3333, 0.6667, 0.1805], ["N", 0.3333, 0.1667, 0.1805], ["N", 0.5, 0.5, 0.1805], ["N", 0.6667, 0.8333, 0.1805], ["N", 0.5, 0.0, 0.1805], ["N", 0.6667, 0.3333, 0.1805], ["N", 0.8333, 0.6667, 0.1805], ["N", 0.8333, 0.1667, 0.1805], ["Ga", 0.0, 0.5, 0.2224], ["Ga", 0.1667, 0.8333, 0.2224], ["Ga", 0.0, 0.0, 0.2224], ["Ga", 0.1667, 0.3333, 0.2224], ["Ga", 0.3333, 0.6667, 0.2224], ["Ga", 0.3333, 0.1667, 0.2224], ["Ga", 0.5, 0.5, 0.2224], ["Ga", 0.6667, 0.8333, 0.2224], ["Ga", 0.5, 0.0, 0.2224], ["Ga", 0.6667, 0.3333, 0.2224], ["Ga", 0.8333, 0.6667, 0.2224], ["Ga", 0.8333, 0.1667, 0.2224], ["N", 0.1667, 0.6667, 0.2361], ["N", 0.3333, 1.0, 0.2361], ["N", 0.1667, 0.1667, 0.2361], ["N", 0.3333, 0.5, 0.2361], ["N", 0.5, 0.8333, 0.2361], ["N", 0.5, 0.3333, 0.2361], ["N", 0.6667, 0.6667, 0.2361], ["N", 0.8333, 1.0, 0.2361], ["N", 0.6667, 0.1667, 0.2361], ["N", 0.8333, 0.5, 0.2361], ["N", 0.0, 0.8333, 0.2361], ["N", 1.0, 0.3333, 0.2361], ["H", 0.3333, 1.0, 0.258], ["H", 0.1667, 0.1667, 0.258], ["H", 0.3333, 0.5, 0.258], ["H", 0.5, 0.8333, 0.258], ["H", 0.6667, 0.6667, 0.258], ["H", 0.6667, 0.1667, 0.258], ["H", 0.8333, 0.5, 0.258], ["H", 0.0, 0.8333, 0.258], ["H", 1.0, 0.3333, 0.258], ["O", 0.6866, 0.8398, 0.6413], ["Mg", 0.3784, 0.0325, 0.6684], ["O", 0.6741, 0.667, 0.7249], ["La", 0.8924, 0.0408, 0.6695], ["O", 0.0064, 0.5304, 0.9569], ["O", 0.9969, 0.6314, 0.8832], ["Mg", 0.8292, 0.49, 0.6569], ["La", 0.0116, 0.7463, 0.9323], ["O", 0.8289, 0.1798, 0.6386], ["Mg", 0.5292, 0.8487, 0.6593], ["Mg", 0.4857, 0.3108, 0.6622], ["O", 0.8064, 0.6414, 0.9592], ["La", 0.335, 0.1344, 0.9332], ["La", 0.9748, 0.4631, 0.732], ["O", 0.8209, 0.1956, 0.9601], ["O", 0.0642, 0.9392, 0.8488], ["O", 0.8297, 0.9875, 0.7433], ["La", 0.4545, 0.874, 0.9395], ["Mg", 0.8901, 0.7471, 0.7814], ["Mg", 0.6435, 0.1633, 0.7755], ["O", 0.5336, 0.1755, 0.6906], ["O", 0.6624, 0.3798, 0.9058], ["Mg", 0.7545, 0.1657, 0.8285], ["La", 0.1915, 0.761, 0.7974], ["O", 0.8538, 0.286, 0.906], ["La", 0.3252, 0.7583, 0.7271], ["O", 0.1955, 0.9607, 0.9021], ["O", 0.2026, 0.5641, 0.8233], ["O", 0.4975, 0.995, 0.6414], ["Mg", 0.5854, 0.1627, 0.8768], ["O", 0.4961, 0.4792, 0.6402], ["Mg", 0.8639, 0.1645, 0.877], ["O", 0.7392, 0.3218, 0.8509], ["La", 0.2213, 0.6402, 0.8702], ["O", 0.8838, 0.8532, 0.9105], ["O", 0.2835, 0.3579, 0.8441], ["O", 0.9017, 0.8415, 0.69], ["O", 0.1952, 0.1406, 0.7331], ["O", 0.3386, 0.1448, 0.6423], ["O", 0.9991, 0.5094, 0.641], ["O", 0.9286, 0.1624, 0.8373], ["O", 0.4637, 0.4128, 0.696], ["O", 0.0611, 0.0006, 0.9619], ["O", 0.6095, 0.2989, 0.9626], ["Mg", 0.2661, 0.9873, 0.8613], ["Mg", 0.588, 0.0689, 0.7171], ["La", 0.521, 0.4108, 0.8709], ["O", 0.7982, 0.8448, 0.8001], ["Mg", 0.9429, 0.7299, 0.8535], ["O", 0.1529, 0.4441, 0.8993], ["Mg", 0.8665, 0.1652, 0.7297], ["O", 0.3211, 0.2897, 0.9043], ["La", 0.0466, 0.8162, 0.6625], ["O", 0.8406, 0.5482, 0.697], ["O", 0.1538, 0.6101, 0.7605], ["O", 0.6664, 0.8778, 0.9573], ["O", 0.1251, 0.3137, 0.9584], ["O", 0.4944, 0.7209, 0.6919], ["O", 0.6712, 0.0044, 0.6881], ["O", 0.1001, 0.1235, 0.7944], ["La", 0.0663, 0.3341, 0.802], ["Mg", 0.9654, 0.0093, 0.8233], ["O", 0.3037, 0.9114, 0.7591], ["O", 0.7448, 0.6686, 0.8585], ["Mg", 0.5181, 0.9006, 0.8372], ["O", 0.193, 0.5236, 0.7068], ["O", 0.5624, 0.5691, 0.9098], ["O", 0.6645, 0.3278, 0.6419], ["O", 0.8171, 0.561, 0.7587], ["La", 0.9082, 0.0516, 0.9406], ["Mg", 0.0407, 0.9831, 0.8877], ["Mg", 0.6366, 0.4805, 0.9402], ["O", 0.3447, 0.6635, 0.963], ["Mg", 0.373, 0.533, 0.8203], ["O", 0.6618, 0.0371, 0.8649], ["O", 0.4289, 0.1721, 0.8539], ["O", 0.835, 0.6527, 0.6393], ["Mg", 0.6607, 0.6907, 0.8242], ["O", 0.5504, 0.4843, 0.8182], ["O", 0.2403, 0.8926, 0.695], ["La", 0.6614, 0.6468, 0.675], ["O", 0.553, 0.9037, 0.7443], ["O", 0.5108, 0.7173, 0.8388], ["Mg", 0.1755, 0.2957, 0.8799], ["O", 0.3128, 0.4192, 0.7826], ["O", 0.4646, 0.4374, 0.9633], ["Mg", 0.9916, 0.3433, 0.6561], ["O", 0.3571, 0.6901, 0.6396], ["La", 0.3427, 0.5, 0.9316], ["Mg", 0.2032, 0.9679, 0.7333], ["Mg", 0.6964, 0.9263, 0.7769], ["O", 0.1434, 0.3264, 0.6402], ["O", 0.2382, 0.8744, 0.9602], ["Mg", 0.656, 0.8397, 0.7206], ["O", 0.5501, 0.2788, 0.7762], ["La", 0.6613, 0.7747, 0.8896], ["O", 0.7306, 0.2306, 0.7371], ["O", 0.9562, 0.6789, 0.8133], ["Mg", 0.6633, 0.1565, 0.6604], ["O", 0.9468, 0.2553, 0.6931], ["O", 0.0043, 0.1321, 0.8947], ["Mg", 0.6994, 0.2459, 0.9336], ["O", 0.8287, 0.2981, 0.795], ["O", 0.032, 0.2954, 0.7515], ["O", 0.4183, 0.7323, 0.9028], ["O", 0.0216, 0.9811, 0.6384], ["O", 0.0138, 0.8546, 0.7509], ["O", 0.3185, 0.8593, 0.8429], ["La", 0.7509, 0.4481, 0.8079], ["Mg", 0.0207, 0.0384, 0.7566], ["La", 0.3169, 0.5066, 0.6682], ["O", 0.6221, 0.0149, 0.8028], ["La", 0.6195, 0.3973, 0.7313], ["O", 0.5141, 0.0887, 0.9172], ["Mg", 0.8685, 0.7145, 0.7252], ["La", 0.3478, 0.2442, 0.8062], ["Mg", 0.8385, 0.4332, 0.8852], ["Mg", 0.0095, 0.3795, 0.9346], ["La", 0.2555, 0.3643, 0.7356]]}, "definitions": "The barrier for holes is the channel's valence edge less the insulator's, and that for electrons is the insulator's conduction edge less the channel's. By our own rule, the glass's valence edge passes over one filled level for every 20 anions, which in oxides usually puts it 0.2 to 0.7 eV under the highest, and with nitrogen can put it further. Its conduction edge passes over up to as many empty levels that are spread over fewer than ten atoms.", "run_times": ["r²SCAN and HSE06 on the channel's crystal (4 atoms): 11 s on 16 vCPUs (Intel Xeon).", "melt, quench and vibrations of the glass with PET-MAD, 6 runs (110 atoms): 2,169 to 2,348 s each on 4 vCPUs (AMD EPYC).", "r²SCAN relaxation of the glass in the DFT code, 6 runs (110 atoms): 108 to 551 s each on 16 vCPUs (AMD EPYC).", "levels of the glass in the DFT code, once with HSE06 and twice with dielectric-dependent PBE0, 6 runs (110 atoms): 311 to 497 s each on 16 vCPUs (AMD EPYC).", "melt and quench of the insulator on the channel with PET-MAD, 10 runs (287 atoms): 1,175 to 1,809 s each on 16 vCPUs (AMD EPYC).", "r²SCAN relaxation of the stack in the DFT code, 10 runs (377 atoms): 331 to 1,487 s each on 16 vCPUs (AMD EPYC, Intel Xeon)."]}